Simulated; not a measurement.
{"formula": "Ni4Sn", "space_group": "Imma", "property": "magnetic ground state among collinear orders", "method": {"name": "r²SCAN", "program": "dft", "known_error": "On metals of V to Ni other than oxides and halides in our tests, it told rightly whether a magnet has a net moment or is an antiferromagnet in 82 of 96, made strong magnets' net moments 14% too large on average, and gave moments to 13 of 22 that have no magnetic order. Its competing phases and elements may have used any of our builds. Put on one zero, their energies agreed within 0.13 meV per atom in nine of ten, but about one magnetic run in fifty ended in another state."}, "notes": ["The moments are spins alone, and a site's is that within a sphere whose radius is about 0.4 of its atom's shortest bond.", "A label such as Ni1 counts that element's sites, in the structure's order.", "The values with spin–orbit coupling rest on a further run, with no atom moved and the spins started along c. All the others leave it out.", "Moments that are too large can reverse the polarisation's sign, as they do in iron.", "In our tests r²SCAN made most magnetic metals' net moments too large, a few by over half. A weak moment can be several times too large, and even a large one may not be real."], "caution": "Some of these results are doubtful; see the notes after them.", "structure": {"cell": {"a": 3.919, "b": 5.137, "c": 12.207}, "sites": [["Ni", "4a", 0, 0, 0], ["Ni", "4e", 0, 0.25, 0.3909], ["Ni", "8h", 0, 0.0206, 0.1976], ["Sn", "4e", 0, 0.25, 0.6079]], "relaxed_in": "r²SCAN", "starting_structure": "a calculated one from the Alexandria database"}, "values": {"magnetic_order": "ferromagnetic", "kind_of_order_is_decided_in_this_method": true, "net_moment_μB_per_formula_unit": 1.41, "magnetisation_T": 0.27, "site_moments_μB": {"Ni1": 0.34, "Ni2": 0.33, "Ni3": 0.46}, "spin_polarisation_at_fermi_level_percent": -39, "with_spin_orbit": {"sizes_of_spin_moments_μB": {"Ni": {"from": 0.31, "to": 0.45}}, "net_spin_moment_μB_per_formula_unit": 1.34}, "without_it_on_the_same_k_points": {"sizes_of_spin_moments_μB": {"Ni": {"from": 0.32, "to": 0.45}}, "net_spin_moment_μB_per_formula_unit": 1.38}, "list_of_orders": [{"order": "parallel spins", "energy_meV_per_magnetic_atom": 0}, {"order": "spins opposed in half of the Ni3–Ni3 pairs at 2.34 Å (0.3 μB on only 3/4 of the Ni)", "energy_meV_per_magnetic_atom": 6.7}, {"order": "spins opposed in half of the Ni3–Ni3 pairs at 2.34 Å (0.2 μB on only 3/4 of the Ni)", "energy_meV_per_magnetic_atom": 6.7}, {"order": "no moments", "energy_meV_per_magnetic_atom": 9.0}]}, "ground_state": {"method": "r²SCAN", "program": "dft", "energy_above_hull_meV_per_atom": 73}, "notes_on_the_results": {"notes": ["By their coarse meshes of k-points, the list's energies can be several meV off.", "The polarisation is averaged over about 0.1 eV, and is negative since it favours the minority spin.", "DFT often gives a metal weak moments that the real one lacks, so this one's may not be real.", "This is the lowest state found from 16 collinear starts. The list's distances and energies, per Ni, are from rougher runs with fewer k-points, on the structure relaxed from parallel spins. With the two compared states relaxed and with the full k-points, the best other state lies 5.5 meV per Ni higher."]}}